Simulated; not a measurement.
{"formula": "U2Ni21B6", "space_group": "Fm-3m", "property": "optical response and colour of a metal", "method": {"name": "r²SCAN", "program": "dft", "known_error": "In our tests on 21 metals, its reflectance near 633 nm missed the measured one by 4 percentage points in the median, but by 19 to 28 in copper, TiN and AuAl₂, and in an earlier test by 38 in VN."}, "notes": ["The spectrum is that of independent particles, without local fields or spin–orbit coupling. The free electrons' damping isn't calculated, but taken as 0.1 eV. The transitions between bands are smeared by 0.1 eV, and their lifetimes, which would smooth peaks and dips, are left out.", "A reflectance is a flat surface's at normal incidence, and the colour is that of its mirror reflection in daylight. They and ε are means over polarisations. The film is free-standing and has that mean ε, and the sunlight is AM1.5G. The sphere is far smaller than the wavelength, and a value for a range is a mean over photon energy.", "These are the figures of the magnetic order that is given, and can change much with that order. The plasma energy and colour can be far off if the moments are false. Correlation, which makes the electrons of a narrow f band heavier, is left out, so the real plasma energies are probably lower. r²SCAN misplaces the f levels of uranium, so the transitions from or to them are unreliable.", "The lowest plasmon is taken as the first energy at which ε₁ rises through zero with an ε₂ under 2, or under 5 if that zero is sharp. The strongest peak of energy loss can lie far higher. Over 8 eV ε₁ often grazes zero, so the plasmon can be many eV wide, and another zero could have counted. Its energy hasn't been tested against measurement.", "The remaining notes are on the crystal's structure and ground state.", "A partly filled 5f shell has several states in r²SCAN, and a calculation can end in one that is up to 0.1 eV per atom above the lowest, with another gap and another ranking of the magnetic orders. In our tests, r²SCAN's volumes for metals with moments on uranium ran from 4% too small to 7% too large.", "DFT can miss strong correlation in the 5f bands of uranium, so the real states at the Fermi level may be quite different."], "caution": "The crystal's structure or ground state is in some doubt; see the notes after the results.", "values": {"unscreened_plasma_energy_of_free_electrons_eV": 2.4, "lowest_plasmon_eV": 16.69, "interband_onset_eV": null, "reflectance_percent": {"450 nm": 56, "550 nm": 57, "633 nm": 58, "650 nm": 59}, "permittivity_at_633_nm": {"ε1": -1.9, "ε2": 24}, "interband_ε2": {"0.5 eV": 59, "0.75 eV": 64, "1 eV": 57, "1.25 eV": 42, "1.5 eV": 30, "2 eV": 24, "3 eV": 15, "5 eV": 8.2}, "plasmonic_quality_−ε1/ε2_at_633_nm": 0.08, "colour_CIELAB": {"L*": 80, "a*": 0, "b*": 2, "C*": 2}, "sunlight_absorbed_by_an_opaque_piece_percent": 39, "daylight_through_a_10_nm_film_percent": 19, "absorption_of_a_small_sphere_in_water_um2_per_um3": {"400 to 700 nm": 13, "700 to 1350 nm": 3.9}, "mean_interband_ε2_from_800_to_2500_nm": 51}, "structure": {"cell": {"a": 10.548}, "sites": [["U", "8c", 0.25, 0.25, 0.25], ["Ni", "4a", 0, 0, 0], ["Ni", "32f", 0.3852, 0.3852, 0.3852], ["Ni", "48h", 0, 0.1702, 0.1702], ["B", "24e", 0.2655, 0, 0]], "relaxed_in": "r²SCAN", "starting_structure": "a measured one from the Crystallography Open Database"}, "ground_state": {"method": "r²SCAN", "program": "dft", "energy_above_hull_meV_per_atom": 0, "magnetic_order": "ferromagnetic", "kind_of_order_is_decided_in_this_method": false}, "notes_on_the_results": {"notes": ["The DFT code found the electrons' ground state again for the spectrum, with its own PAW datasets, at the structure that an earlier build had relaxed. The spectrum's ε₁ includes, at each photon energy, the part from the empty bands above those that are summed, and from the atoms' cores where their datasets allow that.", "The mean ε₁ first rises through zero at 0.42 eV, but with an ε₂ of 68 that is too damped to count as a plasmon. The lowest zero that is sharp, or has little loss, is the plasmon at 16.69 eV.", "The mean ε₂ of the transitions between bands is already over 1 at 0.3 eV, the lowest energy that is looked at, so no onset is given. A clear window, in which it stays under 1 just above the plasmon, is looked for only where the plasmon lies under 5 eV.", "The absorption of a small sphere of it in water has no strong, clear peak between 0.5 and 5 eV, but rises to 60 μm² per μm³ by 5 eV. The sphere's plasmon needs ε₁ near −3.5 and a small ε₂.", "ε₁ only grazes zero at the plasmon of 16.69 eV, so a small change in ε₁ would remove that crossing. At energies just above the plasmon it stays under 0.04, and it turns negative again at 17.19 eV. Its widest positive stretch after that is from 17.98 eV to the spectrum's end, at 24.00 eV.", "The remaining notes are on the crystal's structure and ground state.", "The ground state's moments on uranium are the spins alone, without the orbital moments that spin–orbit coupling brings. The real moments on uranium, and their order, may be quite different, and in many such metals they vanish.", "The magnetic order is undecided, since the lowest states are too close to rank with confidence. DFT often gives a metal weak moments that the real one lacks, so this one's may not be real.", "The moments vanish in a run with spin–orbit coupling, so the magnetic order that is given may exist only without it."]}, "run_times": {"this_property": ["r²SCAN single point with independent-particle optics (29 atoms, 8×8×8 k-mesh, 230 empty bands, k·p interpolation between the k-points, spin-polarised): 2.9 min on 16 vCPUs (Intel Xeon)."]}}